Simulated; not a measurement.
{"material": "amorphous Ge₅₀Se₃₀Te₂₀", "nominal_atomic_percent": {"Ge": 50.0, "Se": 30.0, "Te": 20.0}, "how_its_cells_were_made": "A learned potential (a NEP) cooled 6 melts of about 100 atoms (starting temperature 1200 K) at 0.7 K/ps, under 0.3 GPa, and another, PET-MAD, annealed them. VASP, in r²SCAN+rVV10 without spin, then relaxed each glass's atoms and volume at 0 K. The melts were cooled under a load, which was chosen to bring six trial glasses near their measured densities. So fast a quench leaves more disorder than a real glass has, and the composition may really crystallise or unmix.", "cell": "Number 2 of 6. One cell's values scatter about the glass's.", "atoms_in_the_cell": {"Ge": 50, "Se": 30, "Te": 20}, "structure": {"method": "A learned potential's quench, last relaxed in r²SCAN+rVV10 by our DFT code.", "cubic_cell_side_angstrom": 14.089, "positions_angstrom": {"Ge": [[8.09, 9.53, 7.57], [10.68, 0.14, 3.73], [10.6, 3.79, 10.85], [1.02, 12.28, 9.39], [10.01, 0.64, 12.65], [3.48, 8.61, 2.84], [4.44, 0.15, 9.98], [13.81, 6.17, 1.13], [3.48, 2.06, 3.12], [0.77, 10.01, 0.11], [11.56, 10.34, 9.56], [12.75, 6.62, 8.24], [8.15, 3.87, 11.67], [4.04, 3.51, 8.14], [7.35, 11.58, 3.43], [3.59, 7.45, 10.52], [10.62, 4.14, 4.5], [5.67, 5.14, 7.3], [13.16, 3.37, 4.49], [9.88, 7.86, 7.07], [7.95, 12.97, 9.7], [8.93, 5.66, 7.5], [8.91, 12.63, 11.98], [0.86, 3.21, 13.39], [1.12, 13.6, 5.15], [6.43, 8.38, 0.47], [6.03, 6.96, 12.53], [8.6, 8.07, 4.03], [4.97, 10.78, 11.87], [4.67, 12.03, 1.63], [2.17, 11.86, 13.07], [5.48, 1.49, 8.23], [7.07, 1.24, 4.56], [6.68, 3.3, 1.66], [1.52, 6.62, 11.9], [8.36, 5.37, 1.3], [2.8, 1.32, 5.37], [8.37, 9.97, 0.51], [0.38, 10.14, 6.54], [1.34, 2.63, 1.86], [3.37, 8.64, 7.15], [5.72, 3.14, 11.98], [6.09, 8.39, 9.06], [2.39, 3.63, 6.25], [13.07, 13.54, 6.41], [11.95, 5.48, 12.34], [10.87, 11.15, 11.87], [3.0, 5.61, 4.63], [12.45, 12.36, 13.35], [1.13, 11.76, 3.34]], "Se": [[1.14, 8.71, 2.09], [8.38, 6.06, 12.85], [9.38, 10.14, 2.75], [7.09, 5.95, 9.15], [11.84, 7.43, 5.88], [13.84, 1.36, 3.25], [5.11, 4.15, 14.05], [7.59, 12.13, 13.92], [0.24, 13.1, 12.13], [6.89, 9.07, 11.27], [1.47, 8.36, 5.43], [4.75, 4.04, 3.64], [11.36, 1.02, 5.97], [0.76, 4.73, 3.14], [2.16, 7.01, 8.57], [8.47, 13.27, 4.83], [12.99, 13.43, 8.77], [0.04, 3.48, 6.75], [11.47, 0.15, 0.33], [1.97, 11.89, 6.95], [3.01, 9.82, 10.74], [1.92, 5.5, 14.05], [9.69, 2.35, 3.1], [12.93, 11.04, 1.13], [2.18, 0.44, 9.53], [11.16, 1.46, 10.73], [4.27, 9.4, 0.53], [6.8, 7.06, 2.45], [4.92, 6.96, 5.98], [12.68, 3.97, 0.13]], "Te": [[14.06, 9.21, 8.98], [13.66, 8.27, 12.59], [5.58, 0.61, 2.27], [6.65, 9.93, 5.42], [3.62, 4.03, 10.66], [4.99, 0.01, 6.12], [8.82, 2.6, 13.87], [9.69, 11.67, 8.0], [5.39, 0.56, 12.39], [14.0, 4.88, 10.64], [10.91, 4.13, 8.24], [10.59, 7.8, 9.71], [3.72, 11.14, 4.01], [10.31, 9.02, 13.21], [12.29, 11.13, 5.51], [7.61, 4.34, 5.72], [5.55, 11.91, 9.3], [10.57, 6.19, 2.59], [2.19, 13.29, 1.3], [8.02, 1.37, 8.8]]}}, "density": {"method": "The volume that VASP's r²SCAN+rVV10 gave after the learned potential's quench.", "known_error": "It was about 4% under the measured density in 32 chalcogenide glasses and films.", "g_per_cm3": 5.08}, "thermal_conductivity": {"method": "Calculated by the harmonic theory of Allen and Feldman, in r²SCAN+rVV10 without spin, by our plane-wave PAW DFT code. That relaxed the cell's atoms again at its volume, to 0.003 eV/Å, and found its force constants by perturbation theory, at 300 eV and Γ. They were interpolated to 4×4×4 wavevectors. The long-ranged forces of the Born charges are left out in this cell, where the filled and empty levels at that k-point, which may be a defect's, lie within 0.5 eV, and the levels there are smeared by 0.05 eV. A mode's diffusivity sums its couplings to the others by the heat flux, and we gave that sum's delta function a Gaussian's standard deviation of 0.38 meV, which is four spacings of the lower half of the modes. The modes have Bose–Einstein statistics, and the structure is frozen at every temperature. Anharmonicity, the long free paths of sound waves, any electrons' heat and a film's interfaces are left out.", "known_error": "It usually reads low, and it failed its check on changes. For about 35 chalcogenide glasses and films at room temperature, it gave a median of about 0.75 of the measured value, and 0.6 to 1.15 for eight in ten. Most bulk selenides read about 0.7, as did Ge₂Sb₂Te₅, the best-measured film, while one laboratory's films and two Te-rich glasses mostly read high. It followed the changes among bulk Ge–Ga–Se glasses, but among like tellurides it did worse than assuming none. Other temperatures are unchecked, and many such glasses soften or crystallise below 600 K.", "at_300_k_w_per_m_k": 0.178, "along_x_y_and_z_at_300_k_w_per_m_k": [0.183, 0.183, 0.167], "by_temperature_w_per_m_k": {"100 K": 0.161, "150 K": 0.171, "200 K": 0.175, "250 K": 0.177, "300 K": 0.178, "400 K": 0.179, "500 K": 0.179, "600 K": 0.18}}, "run_times": ["r²SCAN+rVV10 relaxation, perturbation theory and Allen–Feldman sums in our DFT code (100 atoms): 990 s on 16 vCPUs (AMD EPYC)."]}